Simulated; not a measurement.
{"material": "amorphous SiO₂/largely crystalline HfO₂ with an oxide layer of 50% Ga and 50% In", "family": "dipole layers between amorphous silica and largely crystalline hafnia", "design": {"dopant": "Ga", "codopant": "In", "share": 50}, "added_cations_1e14_per_cm2": {"Ga": 3.63, "In": 3.63}, "method": "Learned potentials made this structure. NEP89 quenched the two films, and PET-MAD relaxed them, and then, with every mass set to 25 u, melted the middle of the stack at 5000 K, held it at 3200 K for 4.5 ps, cooled it to 1400 K in 9 ps and then to 100 K, and relaxed it. r²SCAN at 500 eV (PAW, Γ point, dipole correction) then relaxed it for up to 12 steps, towards 0.12 eV/Å. Atoms tagged 0 stayed where the potentials put them, and those tagged 2 moved as one body. The undoped stacks' and crystalline oxides' values were calculated beforehand in the DFT code, with the same PAW files. A threshold shift is the vacuum step of a blank, which is the same stack with a layer of HfO₂, less this stack's.", "check_against_measurements": "This method missed its check: for six elements, differences between mean shifts were 0.32 V off, where 0.25 was allowed and predicting no change gives 0.44. That supports a large change's direction, and not its size. The other quantities are unchecked. No measured shift was compared for Ga. No measured shift was compared for In.", "limits": "There is no silicon channel, gate metal or fixed charge, and the layer was put at the interface by hand. The potentials have no explicit long-range electrostatics. PET-MAD's energies favour large dipoles more than r²SCAN's do, so it probably exaggerates differences between layers. The slab's free faces can set its gap. The melt's height is fixed by an assumed volume for each oxide, which the added thickness mostly repeats.", "note": "This is one small glass. Its step scatters from glass to glass by 0.6 to 1.2 V, depending on the layer, so only the mean of many is a prediction. A state's shares are as the DFT code divides it among the atoms, and another division would give other shares.", "zero_of_the_shifts": "The blank only adds HfO₂ to HfO₂, which should shift nothing, yet its vacuum step lies 0.26 ± 0.05 V from that of the stack with no layer, for an unknown cause. So the zero of these shifts is unsure by about that much, and those from the blank were mostly more negative than the measured ones. This layer's mean shift is negative from the blank and positive from the stack with no layer, so the calculation doesn't show which way it moves a threshold.", "threshold_shift_of_all_cells_V": {"mean": -0.091, "standard_error": 0.069, "cells": 128, "mean_from_the_stack_with_no_layer": 0.173}, "r2SCAN": {"vacuum_step_hafnia_less_silica_eV": -0.603, "slab_gap_eV": 3.106, "highest_filled_state_shares": {"O": 0.95, "Si": 0.01, "Hf": 0.04, "Ga": 0.0, "In": 0.01}, "lowest_empty_state_shares": {"O": 0.54, "Si": 0.04, "Hf": 0.04, "Ga": 0.09, "In": 0.29}, "threshold_shift_V": -0.982, "largest_force_left_eV_per_angstrom": 0.102, "dopants": {"Ga": {"effective_coordination_number": 4.3, "oxygen_bond_angstrom": 1.915, "share_of_its_oxygens_on_Si": 0.36, "share_of_its_oxygens_on_Hf": 0.5}, "In": {"effective_coordination_number": 4.55, "oxygen_bond_angstrom": 2.127, "share_of_its_oxygens_on_Si": 0.56, "share_of_its_oxygens_on_Hf": 0.44}}, "Si_O_Si_bridges": 42, "oxygens_on_one_Si": 12, "O_O_bonds": 0}, "structure_from_the_learned_potentials": {"cell_angstrom": [10.5, 10.5, 29.0], "elements": "O O Si O O O O Si O O O Si O O O Si O Si Si O O O O O O O Si O Si Si O O O Si O O Si O Si O Si O O O O Si O O Si O Si O O O O Si O O Si O O Si Si O O Si Si O Si Si O O O Hf O Hf O Hf Hf Hf Hf Hf O O O O O Hf O O O O O O O Hf O Hf O Hf O Hf O O Hf O Hf O Hf O O O Hf O O O O Hf O O O O O Hf O Hf Hf O O O Hf O Hf O O O O Hf O Hf O O O O Ga In O O O O O O Ga In O Ga O O In O O Ga O In", "tags": "01110110011110011111010011011001010100000110011000001100011110110000110111122212122222121112121122212221112212111122212212121121121111112222212111111111111111111111", "positions_angstrom": [[8.967, 6.445, 8.516], [7.537, 0.345, 13.115], [2.187, 2.668, 11.928], [5.104, 6.577, 10.212], [9.405, 0.626, 8.402], [10.04, 6.384, 15.454], [9.424, 4.76, 10.672], [9.169, 3.607, 6.647], [5.308, 5.463, 5.688], [4.957, 4.083, 13.914], [8.315, 0.146, 10.703], [7.312, 6.131, 13.552], [3.797, 7.883, 12.062], [7.286, 8.563, 8.28], [1.901, 3.538, 7.929], [0.748, 0.032, 12.184], [10.105, 9.712, 12.918], [2.029, 4.344, 9.32], [9.639, 10.337, 9.744], [2.898, 9.447, 10.038], [4.008, 9.13, 7.769], [3.616, 4.689, 9.431], [6.119, 5.39, 8.121], [0.86, 5.498, 9.19], [6.246, 1.793, 11.152], [6.875, 0.237, 17.652], [3.455, 10.267, 8.764], [7.776, 4.944, 12.58], [3.399, 9.332, 11.58], [6.698, 5.622, 6.569], [3.082, 10.198, 5.607], [0.443, 0.229, 10.588], [2.336, 0.606, 7.94], [7.642, 1.256, 11.776], [7.866, 4.524, 6.222], [1.06, 1.635, 12.574], [9.377, 0.523, 6.775], [7.292, 7.122, 6.214], [1.704, 3.716, 6.326], [3.676, 7.601, 5.473], [1.979, 0.696, 6.346], [4.735, 10.246, 11.707], [5.935, 6.685, 12.876], [3.804, 6.419, 7.653], [4.608, 0.813, 9.287], [3.518, 4.695, 13.629], [8.619, 2.517, 11.823], [8.884, 2.026, 6.323], [8.414, 7.812, 9.19], [9.402, 3.874, 8.232], [4.685, 5.792, 8.844], [0.396, 0.261, 6.198], [1.626, 3.474, 10.65], [2.342, 3.525, 13.336], [2.661, 4.949, 5.764], [9.754, 5.168, 9.137], [0.123, 4.007, 5.965], [10.086, 4.016, 13.304], [4.165, 1.021, 15.973], [3.704, 5.377, 12.16], [7.876, 7.677, 10.71], [7.172, 8.71, 6.646], [9.03, 4.068, 12.077], [3.589, 2.038, 11.47], [8.358, 9.813, 6.277], [4.127, 9.036, 6.152], [3.829, 6.07, 6.07], [2.122, 2.226, 5.77], [4.707, 6.592, 11.796], [4.808, 1.142, 10.884], [5.762, 9.239, 5.98], [9.727, 8.783, 9.337], [0.352, 7.088, 19.582], [7.436, 3.26, 18.307], [2.07, 4.758, 17.814], [3.842, 9.543, 21.992], [0.34, 5.661, 23.472], [2.089, 1.706, 23.095], [3.698, 8.739, 18.087], [7.338, 4.299, 22.002], [5.567, 6.121, 19.296], [2.09, 6.958, 23.1], [9.08, 5.709, 21.52], [7.342, 8.106, 23.527], [9.078, 0.458, 21.509], [0.34, 8.104, 23.523], [3.819, 9.788, 19.784], [0.34, 4.295, 21.997], [7.305, 9.781, 19.859], [2.0, 2.213, 17.916], [7.378, 1.882, 19.816], [5.593, 8.428, 21.711], [5.618, 2.464, 18.185], [2.089, 5.708, 21.517], [7.303, 7.147, 19.461], [0.299, 8.617, 18.174], [7.337, 2.854, 23.524], [7.339, 9.544, 21.992], [9.086, 3.182, 21.708], [9.025, 6.072, 19.37], [9.089, 8.428, 21.708], [0.339, 9.544, 21.994], [7.334, 0.412, 23.466], [0.297, 4.564, 19.787], [7.479, 8.791, 17.981], [0.435, 9.778, 19.904], [9.086, 1.708, 23.094], [5.588, 3.182, 21.711], [2.044, 0.765, 19.427], [5.591, 5.71, 21.518], [3.787, 1.841, 19.688], [4.338, 0.148, 17.396], [0.336, 3.306, 18.184], [5.496, 4.887, 17.667], [3.841, 0.409, 23.465], [2.091, 3.179, 21.705], [0.34, 2.852, 23.517], [9.076, 0.753, 19.46], [5.587, 0.459, 21.507], [3.84, 8.103, 23.522], [7.331, 4.648, 19.812], [2.09, 8.429, 21.708], [5.533, 7.979, 17.811], [5.591, 6.958, 23.105], [2.082, 7.395, 17.618], [3.754, 3.289, 18.257], [5.588, 1.704, 23.095], [9.302, 9.95, 17.989], [3.817, 4.642, 19.829], [0.332, 0.411, 23.465], [5.654, 0.751, 19.292], [9.149, 2.22, 17.999], [2.103, 6.022, 19.424], [0.215, 3.926, 15.967], [1.834, 10.013, 17.753], [0.344, 1.846, 19.733], [7.337, 5.662, 23.482], [9.089, 6.959, 23.104], [3.837, 2.851, 23.524], [3.84, 4.295, 21.999], [2.087, 0.456, 21.512], [0.374, 8.88, 15.937], [3.84, 5.661, 23.474], [3.794, 7.157, 19.506], [1.221, 0.028, 15.875], [5.744, 3.881, 15.711], [2.861, 0.413, 15.238], [8.319, 7.446, 13.669], [2.164, 9.822, 12.473], [2.964, 5.654, 14.78], [9.108, 7.463, 17.769], [5.46, 0.952, 15.038], [0.433, 2.816, 14.4], [8.262, 8.969, 12.258], [3.985, 2.672, 16.258], [9.313, 8.095, 15.278], [0.055, 1.282, 15.266], [7.556, 2.947, 16.098], [7.38, 0.674, 15.599], [8.965, 4.773, 17.759], [7.346, 5.493, 15.086], [8.995, 4.858, 15.849], [7.892, 9.116, 15.837], [1.465, 5.898, 16.067]]}, "structure_after_r2SCAN": {"cell_angstrom": [10.5, 10.5, 29.0], "elements": "O O Si O O O O Si O O O Si O O O Si O Si Si O O O O O O O Si O Si Si O O O Si O O Si O Si O Si O O O O Si O O Si O Si O O O O Si O O Si O O Si Si O O Si Si O Si Si O O O Hf O Hf O Hf Hf Hf Hf Hf O O O O O Hf O O O O O O O Hf O Hf O Hf O Hf O O Hf O Hf O Hf O O O Hf O O O O Hf O O O O O Hf O Hf Hf O O O Hf O Hf O O O O Hf O Hf O O O O Ga In O O O O O O Ga In O Ga O O In O O Ga O In", "tags": "01110110011110011111010011011001010100000110011000001100011110110000110111122212122222121112121122212221112212111122212212121121121111112222212111111111111111111111", "positions_angstrom": [[8.967, 6.445, 8.516], [7.586, 0.372, 13.051], [2.167, 2.666, 11.868], [5.052, 6.646, 10.171], [9.405, 0.626, 8.402], [10.044, 6.177, 15.167], [9.46, 4.79, 10.687], [9.169, 3.607, 6.647], [5.308, 5.463, 5.688], [4.942, 3.983, 13.644], [8.287, 0.094, 10.648], [7.238, 6.084, 13.402], [3.7, 7.882, 12.06], [7.286, 8.563, 8.28], [1.901, 3.538, 7.929], [0.718, 0.041, 12.113], [10.081, 9.682, 12.78], [2.034, 4.355, 9.303], [9.638, 10.32, 9.725], [2.879, 9.458, 10.03], [4.008, 9.13, 7.769], [3.627, 4.675, 9.413], [6.119, 5.39, 8.121], [0.86, 5.498, 9.19], [6.229, 1.773, 11.132], [6.924, 0.209, 17.319], [3.455, 10.267, 8.764], [7.6, 4.876, 12.388], [3.364, 9.34, 11.575], [6.698, 5.622, 6.569], [3.082, 10.198, 5.607], [0.451, 0.265, 10.521], [2.336, 0.606, 7.94], [7.649, 1.24, 11.681], [7.866, 4.524, 6.222], [1.004, 1.661, 12.505], [9.377, 0.523, 6.775], [7.292, 7.122, 6.214], [1.704, 3.716, 6.326], [3.676, 7.601, 5.473], [1.979, 0.696, 6.346], [4.719, 10.226, 11.701], [5.855, 6.705, 12.809], [3.804, 6.419, 7.653], [4.608, 0.813, 9.287], [3.518, 4.669, 13.496], [8.625, 2.494, 11.603], [8.884, 2.026, 6.323], [8.414, 7.812, 9.19], [9.402, 3.874, 8.232], [4.685, 5.792, 8.844], [0.396, 0.261, 6.198], [1.609, 3.447, 10.588], [2.269, 3.561, 13.242], [2.661, 4.949, 5.764], [9.754, 5.168, 9.137], [0.123, 4.007, 5.965], [9.784, 3.895, 13.382], [4.178, 1.042, 15.686], [3.624, 5.385, 12.035], [7.848, 7.665, 10.685], [7.172, 8.71, 6.646], [8.913, 4.037, 12.004], [3.563, 2.012, 11.456], [8.358, 9.813, 6.277], [4.127, 9.036, 6.152], [3.829, 6.07, 6.07], [2.122, 2.226, 5.77], [4.628, 6.614, 11.744], [4.792, 1.126, 10.884], [5.762, 9.239, 5.98], [9.736, 8.767, 9.334], [0.366, 7.072, 19.258], [7.475, 3.254, 18.013], [2.104, 4.727, 17.549], [3.878, 9.552, 21.668], [0.377, 5.67, 23.148], [2.126, 1.715, 22.772], [3.739, 8.703, 17.775], [7.374, 4.308, 21.678], [5.604, 6.118, 18.98], [2.127, 6.967, 22.776], [9.117, 5.718, 21.197], [7.379, 8.115, 23.203], [9.114, 0.467, 21.185], [0.376, 8.113, 23.199], [3.857, 9.78, 19.455], [0.376, 4.304, 21.674], [7.319, 9.778, 19.529], [2.052, 2.188, 17.643], [7.397, 1.873, 19.496], [5.629, 8.437, 21.388], [5.674, 2.429, 17.784], [2.125, 5.717, 21.193], [7.363, 7.136, 19.121], [0.34, 8.589, 17.872], [7.374, 2.862, 23.201], [7.376, 9.554, 21.669], [9.123, 3.191, 21.385], [9.066, 6.034, 19.038], [9.126, 8.437, 21.385], [0.375, 9.552, 21.67], [7.371, 0.42, 23.143], [0.332, 4.565, 19.494], [7.497, 8.758, 17.664], [0.491, 9.768, 19.577], [9.122, 1.717, 22.771], [5.625, 3.191, 21.387], [2.098, 0.745, 19.109], [5.628, 5.719, 21.195], [3.863, 1.836, 19.372], [4.363, 0.134, 17.079], [0.376, 3.266, 17.924], [5.524, 4.862, 17.38], [3.878, 0.418, 23.142], [2.128, 3.188, 21.382], [0.377, 2.861, 23.194], [9.105, 0.729, 19.139], [5.624, 0.468, 21.183], [3.877, 8.112, 23.199], [7.369, 4.643, 19.501], [2.127, 8.438, 21.384], [5.561, 7.939, 17.486], [5.628, 6.966, 22.781], [2.127, 7.358, 17.341], [3.802, 3.284, 17.963], [5.624, 1.713, 22.772], [9.329, 9.9, 17.687], [3.86, 4.65, 19.52], [0.368, 0.42, 23.141], [5.691, 0.745, 18.963], [9.176, 2.185, 17.703], [2.144, 6.018, 19.125], [0.311, 3.771, 15.776], [1.872, 9.972, 17.422], [0.38, 1.816, 19.434], [7.373, 5.671, 23.159], [9.125, 6.968, 22.781], [3.873, 2.86, 23.201], [3.876, 4.304, 21.676], [2.123, 0.465, 21.189], [0.416, 8.735, 15.658], [3.876, 5.67, 23.15], [3.836, 7.161, 19.21], [1.252, -0.096, 15.576], [5.779, 3.774, 15.43], [2.871, 0.434, 14.942], [8.322, 7.319, 13.506], [2.136, 9.873, 12.45], [3.087, 5.647, 14.678], [9.144, 7.422, 17.368], [5.531, 1.092, 14.816], [0.417, 2.674, 14.265], [8.23, 8.933, 12.247], [3.94, 2.686, 15.965], [9.302, 7.877, 15.206], [-0.014, 1.088, 15.016], [7.697, 2.986, 15.761], [7.466, 0.624, 15.305], [9.024, 4.726, 17.455], [7.288, 5.441, 14.905], [8.995, 4.6, 15.485], [7.893, 9.029, 15.549], [1.461, 5.832, 15.82]]}, "run_times": ["melt and quench of 2 cells with the learned potential PET-MAD, 64 runs (164 atoms): 2,065 to 4,685 s each on 4 vCPUs (AMD EPYC, Intel Xeon).", "r²SCAN relaxation, 128 runs (164 atoms): 97 to 764 s each on 16 vCPUs (AMD EPYC, Intel Xeon).", "HSE06 single point, 4 runs (164 atoms): 404 to 773 s each on 16 vCPUs (AMD EPYC, Intel Xeon)."]}